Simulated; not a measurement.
{"what": "Modifying a surface, as before an etch: added HF, on bare monoclinic HfO₂(-111)", "coverage": "1 HF molecule in the cell, which is 0.8 per nm², or 1/3 for each (1×1) cell of the unreconstructed face", "series": "The coverage changes, through 1, 2, 4, 7, 9 and 14 in the cell.", "method": "Plane-wave PAW DFT in our DFT code, with a smooth cutoff centred on 570 eV, a Γ-centred 2×2 mesh, a dipole correction, and Gaussian smearing of 0.02 eV, extrapolated to zero. Slabs and gases were relaxed in r²SCAN+rVV10. RPBE, rev-vdW-DF2 and HSE06 are single points on the r²SCAN+rVV10 structures and lattice, and of those only rev-vdW-DF2 has dispersion. The cell keeps the untreated lattice, so a modified layer can be strained. Energies have no zero-point, thermal or spin–orbit terms, and none is a barrier. Each slab's energy had a search for lower electronic states, spin-polarised ones included (a lighter one in HSE06). Each gas is the lowest of a few shapes, in each functional's own lowest spin, which needn't be the measured ground state.", "starting_surface": "Hf₃₆O₇₂, over 131.0 Å². The slab was cut from the bulk crystal, with 3 trilayers, of which the lowest is held. Its back is bare and relaxed.", "search": "Basin hopping with short anneals, on the learned potentials PET-MAD-XS and PET-MAD-S (1.6), which have no spin, tried 4,679 structures, with the added atoms on the surface, in its bonds and beneath it. The lowest structures on like materials and with other added elements were also tried here, first on a learned potential. The surface's own atoms could move, but none was added or lost. A structure didn't count if a molecule had come off (but for a hydride that hydrogen bonds hold), if two like added atoms had bonded, if one lay among the held atoms, or if it stood over 6 Å above the starting top. DFT calculated 16 of them and relaxed 11, with PET-MAD-S choosing the optimiser's steps. The lowest in this cell needn't be the real surface's form, nor one that it can reach.", "known_errors": "This surface's values haven't been checked against measurements. On elemental metals, r²SCAN+rVV10 overbound 14 measured adatoms by a mean 12% of their bonds (0.41 eV), and RPBE erred by 5%. Against nine measured enthalpies of reactions among main-group gases, the bare electronic energies were off by a mean 2% (0.16 eV) in r²SCAN+rVV10, 8% in RPBE, 5% in rev-vdW-DF2 and 2% in HSE06. Against four of tungsten's fluorides, which also lack spin–orbit coupling, r²SCAN+rVV10 overbound by a mean 7% (0.9 eV). Removal energies haven't been checked against measurements, and aren't etch rates. They can jump by several eV between coverages, with how well the hole heals. Of about 1,600 whose remaining atoms another calculation also reached, a fifth were over 10% lower with the rest in its lowest known form. RPBE's removal energies can be far below the others'. In one test each on Si, TiN and HfO₂, relaxing the slabs in RPBE at its own volume raised them by 1, 5 and 19% (up to 0.65 eV), which closed under a fifth of that difference. A second search, twice as hard and from another seed, ended over 0.05 eV a cell above or below the first in 3 of 78 plain overlayers, and in 33 of 76 rebuilt layers. Those 33 differed by a median 3% of the mean reaction energy (0.04 eV), and four by over 10%. On the same structures and one k-point, VASP differed from our DFT code by a mean 0.7% in both 173 reaction energies (0.01 eV) and 100 removal energies (0.03 eV). Lower structures can still have been missed. A rebuilt layer's shift of levels depends on the structure that its search ended in, which all the methods share. In 76 such layers a second search moved it by a mean 22% (0.24 eV) in r²SCAN+rVV10, and by up to 2 eV, with a change of sign. It moved 78 plain overlayers' shifts by a mean 4%, and seven of those by 0.05 to 0.5 eV.", "lowest_structure_in_r²SCAN+rVV10": "Back bonds broken in the cell: 1. Added atoms that lie beneath a neighbour, other than H on N, O or a halogen: 0. Still whole: 0 of the 1 HF. New bonds among the surface's own atoms: 1 Hf–O. A structure with no broken back bond, and no added atom beneath a neighbour, is within 0.01 eV for each added atom, which is too near to rank.", "reaction_energies_eV (negative is downhill)": [{"reaction": "HF(g) → HF(surface, split or whole)", "mean_from_the_starting_surface": {"r²SCAN+rVV10": -2.24, "RPBE": -1.39, "rev-vdW-DF2": -1.96, "HSE06": -1.87}, "methods_on_its_sign": "they agree"}], "the_modified_layer": {"about": "All in r²SCAN+rVV10, as means over each group. For the surface's own atoms, two numbers are the values before and after the modification. Bonds are judged by distance. A back bond joins two of the starting surface's atoms, other than H and terminal groups, and counts as broken once it's 25% longer or another atom has gone into it. ICOHP (more negative for a stronger covalent bond, and not a bond energy) and the bond order ICOBI come from our DFT code's own, still provisional projection, and compare only between bonds of the same elements. Bader's charges are left out where their basins are in doubt. Löwdin's depend on the projection, and show only trends.", "added_atoms": [{"atoms": "1 F, bonded to 2 Hf", "height_over_those_Å": 1.25, "Bader_charge_e": -0.78, "Löwdin_charge_e": -0.47, "F–Hf": {"length_Å": 2.151, "ICOHP_eV": -3.81, "ICOBI": 0.39}}, {"atoms": "1 H, bonded to 1 O", "height_over_those_Å": 0.46, "Bader_charge_e": 0.57, "Löwdin_charge_e": 0.4, "H–O": {"length_Å": 0.964, "ICOHP_eV": -9.44, "ICOBI": 0.8}}], "lowest_and_highest_added_atom_over_the_starting_top_Å": [0.04, 0.84], "mean_distance_to_the_nearest_like_added_atom_Å": {"H": 11.87, "F": 11.87}, "the_surface's_atoms": [{"atoms": "2 Hf, bonded to 1 F of the added atoms", "rise_Å": -0.05, "Bader_charge_e": [2.69, 2.75], "change_of_Löwdin_charge_e": 0.07, "back_bonds_an_atom": {"before": 6.5, "kept": 6.0, "broken": 0.5}, "kept_back_bonds": {"to": "O", "length_Å": [2.172, 2.159], "ICOHP_eV": [-4.3, -4.34], "ICOBI": [0.531, 0.535]}}, {"atoms": "1 O, bonded to 1 H of the added atoms", "rise_Å": 0.38, "Bader_charge_e": [-1.25, -1.27], "change_of_Löwdin_charge_e": -0.08, "back_bonds_an_atom": {"before": 2.0, "kept": 1.0, "broken": 1.0, "new": {"Hf": 1.0}}, "kept_back_bonds": {"to": "Hf", "length_Å": [1.969, 2.351], "ICOHP_eV": [-6.98, -2.77], "ICOBI": [0.943, 0.365]}}], "broken_back_bonds_in_the_cell": 1}, "levels_eV": {"about": "The edges are the highest filled and lowest empty levels on the mesh, from the vacuum over the top face. The whole slab's are often states of its untreated back. They are a thin slab's, which may be surface states, and aren't the bulk's ionisation energy or electron affinity.", "edges": {"r²SCAN+rVV10": {"before": {"whole_slab": [-6.84, -2.36]}, "after": {"whole_slab": [-6.7, -2.21]}}, "HSE06": {"before": {"whole_slab": [-7.53, -1.91]}, "after": {"whole_slab": [-7.38, -1.76]}}}, "rise_of_the_vacuum_level_over_the_held_atoms'_potential": {"r²SCAN+rVV10": -0.15, "RPBE": -0.14, "rev-vdW-DF2": -0.15, "HSE06": -0.15}}, "other_structures": {"others_that_r²SCAN+rVV10_relaxed_to_within_0.01_to_0.2_eV_a_cell": 5, "some_with_other_sites_or_bonds (which needn't be the next lowest)": [{"r²SCAN+rVV10_energy_above_this_one_eV_a_cell": 0.01, "added_atoms": "1 F bonded to 1 Hf; 1 H bonded to 1 O. Broken bonds of the surface's own: 0."}]}, "structure": {"about": "Relaxed in r²SCAN+rVV10, in Cartesian Å, and without its 62 deepest atoms.", "cell": [[11.87, 0.0, 0.0], [-4.945, 11.033, 0.0], [0.0, 0.0, 28.0]], "added": ["H 8.09 3.86 11.61", "F 0.36 2.60 10.82"], "others": ["O 8.52 3.13 11.15", "O 1.01 9.96 10.78", "O 6.59 6.21 10.76", "O 3.95 9.01 10.32", "O 3.25 1.69 10.30", "O -2.33 5.44 10.28", "O 3.87 5.27 10.21", "O -1.71 8.98 10.20", "O 9.73 1.48 9.98", "O 5.72 1.53 9.94", "Hf -1.39 3.49 9.91", "O 0.08 5.11 9.88", "Hf -0.49 10.85 9.88", "Hf 5.08 7.15 9.86", "O 6.41 8.80 9.86", "O 0.29 0.12 9.68", "O 0.89 7.46 9.62", "Hf -1.12 6.92 9.59", "Hf 5.17 10.54 9.59", "Hf 4.47 3.24 9.58", "Hf 7.67 2.06 9.49", "O 6.44 3.84 9.35", "Hf 2.10 9.15 9.35", "Hf 1.98 5.67 9.33", "Hf -3.57 9.36 9.32", "Hf 7.68 5.48 9.29", "Hf 1.48 1.73 9.21", "O 8.02 0.02 8.88", "O 2.42 3.68 8.83", "O -3.16 7.38 8.81", "O 3.23 7.24 8.62", "O -2.37 10.96 8.60", "O 8.90 3.59 8.57", "O -0.25 2.71 8.35", "O 0.41 10.12 8.28", "O 6.03 6.48 8.26", "O 5.18 10.24 7.63", "O -1.08 6.57 7.63", "O 4.47 2.83 7.63", "O 7.23 1.93 7.30", "O 1.61 5.60 7.28", "O -3.98 9.29 7.27", "O 1.76 1.83 7.06", "O 2.43 9.20 7.06", "O 8.02 5.52 7.02", "Hf 8.36 0.10 6.78"]}, "run_times": ["r²SCAN+rVV10 relaxation of the starting surface in our DFT code, with other functionals' single points (108 atoms): 774 s on 16 vCPUs (AMD EPYC).", "r²SCAN+rVV10 relaxations of a gas in our DFT code, with other functionals' single points (2 atoms): 1,851 s on 8 vCPUs (AMD EPYC).", "relaxations with the treatment undone, on the learned potential PET-MAD-S (1.6): 40 s on 16 vCPUs (AMD EPYC 9755).", "HSE06 single points in our DFT code, from r²SCAN+rVV10's states, 2 runs (108 to 110 atoms): 58 to 64 s each on one H200.", "basin hopping on the learned potentials PET-MAD-XS and PET-MAD-S (1.6), 2 runs (110 atoms): 1,407 to 2,341 s each on 16 vCPUs (AMD EPYC).", "r²SCAN+rVV10 relaxations of a coverage's candidates in our DFT code, with other functionals' single points (110 atoms): 5,795 s on 16 vCPUs (Intel Xeon).", "relaxations with a learned potential, and not DFT, 2 runs (110 atoms): 1 to 2 s each on one shared H100.", "a look for atoms to remove, on the learned potential PET-MAD-S (1.6): 2 s on 16 vCPUs (Intel Xeon)."]}